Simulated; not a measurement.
{"formula": "KPbPdF6", "space_group": "Imma", "property": "band gap", "method": {"name": "HSE06, without phonons or spin–orbit coupling", "program": "dft", "known_error": "In our one test on a magnet of a 4d or 5d metal HSE06's gap was about 2 eV wider than the measured one, and in 44 magnetic insulators of 3d metals it missed by 0.7 eV on average."}, "notes": ["Whether the gap is direct is judged in the zone of the magnetic cell, which is twice as large as the crystal's primitive cell and folds its bands.", "Spin–orbit coupling, which is left out, may narrow this gap.", "In our tests on 186 insulators with lead, it took 0.3 eV off the gap in the median, and up to 1.4.", "Excitations within a partly filled d shell can absorb light far below this gap.", "The remaining notes are on the crystal's structure and ground state.", "r²SCAN can choose the wrong magnetic order, or give one to a crystal that really has none."], "structure": {"cell": {"a": 7.769, "b": 7.943, "c": 10.079}, "sites": [["K", "4e", 0, 0.25, 0.6623], ["Pb", "4c", 0.25, 0.25, 0.25], ["Pd", "4a", 0, 0, 0], ["F", "4e", 0, 0.25, 0.0787], ["F", "4e", 0, 0.25, 0.3916], ["F", "16j", 0.1762, 0.0418, 0.8653]], "relaxed_in": "r²SCAN", "starting_structure": "a calculated one from the Alexandria database"}, "values": {"band_gap_eV": 3.08, "gap_type": "direct", "least_direct_gap_eV": 3.08, "band_gap_with_spin_orbit_eV": null, "sizes_of_the_largest_moments_within_atomic_spheres_μB": {"Pd": 0.62}}, "ground_state": {"method": "r²SCAN", "program": "dft", "energy_above_hull_meV_per_atom": 49, "band_gap_eV": 1.37, "band_gap_with_spin_orbit_eV": 1.35, "magnetic_order": "antiferromagnetic"}, "notes_on_the_results": {"notes": ["HSE06 with spin–orbit coupling isn't set up here for magnets. The change that the coupling makes in r²SCAN would leave a gap of 3.06 eV, but what it does to this partly filled shell there needn't hold in HSE06."]}, "run_times": {"this_property": ["HSE06 single point with band energies (36 atoms, 18 k-points, bands at 6 k-points, spin-polarised): 76 s on 32 vCPUs (Intel Xeon)."]}}